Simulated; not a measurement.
{"formula": "Zr3TiGa2", "space_group": "Cmmm", "property": "electric field gradients and quadrupole couplings", "method": {"name": "r²SCAN", "program": "dft", "known_error": "In our tests on 74 crystals, none a known magnet or with a U, 83 quadrupole couplings lay typically 10% from the measured ones, but small ones can be far off, and in four salts with nearly degenerate d orbitals Fe's Mössbauer splittings were mostly 1.6 to 3 times too large."}, "notes": ["The gradients are for atoms at rest. Vzz is the tensor's principal value of largest size. A coupling is the size of eQVzz/h, for the isotope's tabulated quadrupole moment Q (Stone, IAEA, INDC(NDS)-0833, 2021). A site's number counts its element's sites in the structure's order.", "The gradients are those of the magnetic state, whose order, uneven filling of the orbitals or slight distortion can give a site a gradient or an asymmetry that the structure's symmetry forbids. Where it makes a site's atoms differ, the largest is given. An NQR line leaves out the hyperfine field of that order, which would split it.", "The remaining notes are on the crystal's structure and ground state.", "r²SCAN can give a metal moments that are too large, or that the real one lacks, and can choose the wrong order."], "caution": "Some of these results are doubtful; see the notes after them.", "values": {"sites": {"Zr1": {"Vzz_1e21_V_per_m2": -2.08, "asymmetry": 0.39, "isotope": "91Zr", "quadrupole_coupling_size_MHz": 8.85, "highest_NQR_line_MHz": 2.58}, "Zr2": {"Vzz_1e21_V_per_m2": -0.77, "asymmetry": 0.58, "isotope": "91Zr", "quadrupole_coupling_size_MHz": 3.26, "highest_NQR_line_MHz": 0.924}, "Ti": {"Vzz_1e21_V_per_m2": -1.0, "asymmetry": 0.08, "isotope": "49Ti", "quadrupole_coupling_size_MHz": 5.99, "highest_NQR_line_MHz": 1.28}, "Ga": {"Vzz_1e21_V_per_m2": 2.22, "asymmetry": 0.26, "Vzz_axis": "along b", "isotope": "69Ga", "quadrupole_coupling_size_MHz": 9.16, "highest_NQR_line_MHz": 4.63}}}, "structure": {"cell": {"a": 4.412, "b": 14.004, "c": 3.743}, "sites": [["Zr", "2a", 0, 0, 0], ["Zr", "4i", 0, 0.3259, 0], ["Ti", "2c", 0.5, 0, 0.5], ["Ga", "4j", 0, 0.1527, 0.5]], "relaxed_in": "r²SCAN", "starting_structure": "a calculated one from the Alexandria database"}, "ground_state": {"method": "r²SCAN", "program": "dft", "energy_above_hull_meV_per_atom": 84, "magnetic_order": "antiferromagnetic"}, "notes_on_the_results": {"notes": ["By Löwdin's projections, Ga's p orbital along the axis of Vzz holds 0.86 electrons, and the two across it 0.88 each on average. These counts move charge from anions to cations, so they compare only between sites with like neighbours, and to about 0.03 electron. In our tests an imbalance of under 0.2 electron followed the gradient poorly.", "At Zr1, Zr2 and Ti, a coarser mesh of k-points may change the gradient by up to a quarter, or by 0.04 × 10²¹ V/m² where it is small."]}, "run_times": {"this_property": ["r²SCAN single point with electric field gradients, 2 runs (12 atoms, spin-polarised): 13 s (384 k-points) and 1.7 min (900 k-points) on 16 vCPUs.", "r²SCAN single point (12 atoms, 384 k-points, spin-polarised): 58 s on 16 vCPUs (Intel Xeon).", "Together these used 46 vCPU-minutes."]}}